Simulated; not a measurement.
{"material": "amorphous Ti₆₉Nb₁₉Bi₁₂ oxide", "nominal_atomic_percent": {"Bi": 3.95, "Nb": 6.26, "O": 67.05, "Ti": 22.73}, "how_its_cells_were_made": "The learned potential PET-MAD-S 1.6 cooled 6 melts of about 99 atoms (starting temperature 2900 to 3300 K) at 64 to 73 K/ps, with its pressure corrected to DFT's, to 45% of their starting temperature, and then to 300 K in a few ps. VASP, in r²SCAN+rVV10 without spin, then relaxed each glass's atoms and volume at 0 K. Springs kept the hot anions from pairing. So fast a quench leaves more disorder than a real glass has, and the composition may really crystallise or unmix.", "cell": "Number 4 of 6. One cell's values scatter about the glass's.", "atoms_in_the_cell": {"Bi": 4, "Nb": 6, "O": 65, "Ti": 22}, "structure": {"method": "A learned potential's quench, last relaxed in r²SCAN+rVV10 by our DFT code.", "cubic_cell_side_angstrom": 10.707, "positions_angstrom": {"Bi": [[9.22, 2.48, 6.13], [6.42, 0.91, 7.37], [5.42, 9.76, 10.24], [4.45, 8.03, 6.36]], "Nb": [[9.2, 0.71, 2.66], [6.24, 6.94, 1.46], [7.19, 2.56, 1.03], [1.36, 10.22, 0.04], [10.36, 5.31, 7.47], [3.57, 0.72, 4.73]], "O": [[2.17, 1.51, 3.77], [4.62, 0.08, 6.5], [8.8, 8.19, 8.74], [5.03, 3.91, 4.87], [0.67, 6.83, 7.45], [2.99, 7.36, 4.98], [5.92, 3.23, 2.41], [9.45, 0.04, 4.55], [10.11, 6.92, 1.34], [2.34, 10.4, 6.0], [9.65, 9.68, 1.9], [5.15, 1.2, 3.85], [2.58, 2.3, 8.44], [6.56, 5.17, 9.2], [3.01, 8.14, 7.9], [0.06, 9.36, 6.75], [1.46, 8.78, 1.44], [7.09, 7.68, 5.31], [3.88, 9.72, 3.64], [9.46, 5.73, 9.49], [3.23, 9.43, 10.62], [7.21, 10.13, 3.44], [1.83, 10.42, 8.71], [0.78, 4.08, 1.04], [4.65, 5.88, 7.01], [3.23, 2.19, 5.98], [5.73, 8.76, 1.68], [0.51, 8.38, 9.74], [8.08, 4.15, 0.76], [4.46, 0.8, 9.03], [6.13, 7.68, 8.09], [9.26, 7.99, 4.06], [9.08, 1.17, 7.79], [0.92, 3.8, 3.53], [7.78, 2.47, 9.7], [0.8, 4.38, 8.74], [1.14, 6.76, 3.15], [10.44, 0.28, 10.24], [4.66, 7.26, 10.31], [7.01, 6.5, 3.03], [7.57, 4.45, 4.87], [2.96, 3.15, 0.25], [7.96, 2.19, 3.0], [5.49, 2.88, 0.01], [7.01, 1.86, 5.54], [10.66, 1.67, 2.42], [8.32, 0.99, 0.88], [0.56, 1.62, 5.85], [5.59, 0.56, 1.19], [2.5, 4.54, 5.85], [8.82, 3.96, 7.81], [3.22, 3.49, 2.67], [7.67, 9.69, 6.55], [7.66, 7.23, 0.31], [5.12, 3.07, 7.73], [0.08, 4.21, 6.03], [1.98, 6.24, 0.0], [3.72, 4.76, 9.26], [1.95, 0.94, 1.02], [8.81, 6.4, 6.56], [9.49, 5.42, 3.52], [3.63, 7.36, 2.18], [1.0, 9.26, 3.95], [5.13, 5.41, 1.2], [7.39, 10.45, 9.36]], "Ti": [[9.44, 7.36, 10.25], [8.18, 6.16, 4.61], [2.54, 8.13, 3.52], [8.1, 4.32, 9.49], [2.99, 0.71, 7.7], [1.22, 8.53, 8.02], [4.17, 2.74, 9.28], [5.04, 6.08, 8.89], [1.72, 2.64, 1.98], [8.79, 0.8, 9.54], [0.53, 10.39, 5.41], [5.51, 10.36, 2.72], [6.54, 3.06, 4.26], [1.59, 3.13, 5.15], [4.46, 3.79, 1.41], [2.97, 7.68, 0.55], [10.51, 8.24, 2.6], [1.89, 4.56, 10.15], [0.24, 5.31, 2.54], [4.17, 4.12, 6.38], [8.07, 9.25, 4.76], [7.74, 7.91, 7.31]]}}, "density": {"method": "The volume that VASP's r²SCAN+rVV10 gave after the learned potential's quench.", "known_error": "It was 4% from the measured density (root mean square) in 45 oxide glasses and dense films.", "g_per_cm3": 4.72}, "thermal_conductivity": {"method": "Calculated by the harmonic theory of Allen and Feldman, in r²SCAN+rVV10 without spin, by our plane-wave PAW DFT code. That relaxed the cell's atoms again at its volume, to 0.003 eV/Å, and found its force constants by perturbation theory, at 500 eV and Γ. They were interpolated to 4×4×4 wavevectors, with the long-ranged forces of the Born charges. A mode's diffusivity sums its couplings to the others by the heat flux, and we gave that sum's delta function a Gaussian's standard deviation of 1.2 meV, which is four spacings of the lower half of the modes. The modes have Bose–Einstein statistics, and the structure is frozen at every temperature. Anharmonicity, the long free paths of sound waves, any electrons' heat and a film's interfaces are left out.", "known_error": "It usually reads low, and it failed its check on films. For about 55 bulk oxide glasses at room temperature, it gave a median 0.8 of the measured value, and 0.65 to 1.1 for eight in ten. About a quarter of those were measured as diffusivities, which we multiplied by our own heat capacities. For 19 oxide and nitride films the median was 0.8 too, but that range was 0.5 to 1.6, and it predicted the changes between one laboratory's films no better than assuming none. In–Zn and In–Ga–Zn oxides read 0.45 to 0.75, and no oxide of Hf or Zr could be checked. Other temperatures are nearly unchecked, and the cold values can be much lower still, as Si₃N₄'s was at 100 K.", "at_300_k_w_per_m_k": 0.984, "along_x_y_and_z_at_300_k_w_per_m_k": [1.01, 0.975, 0.962], "by_temperature_w_per_m_k": {"100 K": 0.45, "150 K": 0.655, "200 K": 0.803, "250 K": 0.908, "300 K": 0.984, "400 K": 1.08, "500 K": 1.14, "600 K": 1.17}}, "dielectric_response": {"method": "Perturbation theory in r²SCAN+rVV10 by our DFT code, on a shifted 2×2×2 mesh, with the ions' part from the harmonic modes at Γ. One soft mode can dominate that part in a cell.", "known_error": "These weren't themselves checked against measurements. In 356 oxide cells both constants were a median 2% above those of a method in VASP, whose static constant erred by about 25% against measured oxides. That one was 1.6 to 1.8 times too high for five of nine films with much La or Zr, and only 0.4 to 0.6 of the four highest measured constants, those of Nb₂O₅, SrTa₂O₆, LaLuO₃ and a bismuth borate.", "electronic_dielectric_constant": 5.33, "static_dielectric_constant": 30.4, "mean_born_charges_e": {"Bi": 4.79, "Nb": 6.29, "O": -2.67, "Ti": 5.29}}, "run_times": ["r²SCAN+rVV10 relaxation, perturbation theory with a field and Allen–Feldman sums in our DFT code (97 atoms): 537 s on 16 vCPUs (AMD EPYC)."]}